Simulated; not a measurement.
{"formula": "Gd4FeO4Se4", "space_group": "C2/m", "property": "altermagnetism and spin splitting", "method": {"name": "r²SCAN", "program": "dft", "known_error": "Its classing of a given order agreed with a second analysis for all 137 antiferromagnets in our tests, so it is as sure as the calculated order and structure."}, "notes": ["The remaining notes are on the crystal's structure and ground state.", "Without a U, r²SCAN can turn an insulating sulfide or selenide with moments into a metal, as r²SCAN did GaV₄S₈ in our tests, though most such metals had no gap in HSE06 either.", "r²SCAN can give a metal moments that are too large, or that the real one lacks, and can choose the wrong order."], "caution": "The crystal's structure or ground state is in some doubt; see the notes after the results.", "values": {"is_altermagnet": false, "largest_spin_moment_within_a_sphere_μB": 6.85}, "structure": {"cell": {"a": 15.675, "b": 3.828, "c": 9.905, "beta": 120.04}, "sites": [["Gd", "4i", 0.2186, 0, 0.327], ["Gd", "4i", 0.4816, 0, 0.6855], ["Fe", "2a", 0, 0, 0], ["O", "4i", 0.0469, 0, 0.2211], ["O", "4i", 0.319, 0, 0.5891], ["Se", "4i", 0.1146, 0, 0.6336], ["Se", "4i", 0.3742, 0, 0.9661]], "relaxed_in": "r²SCAN", "starting_structure": "a calculated one from the Open Quantum Materials Database"}, "ground_state": {"method": "r²SCAN", "program": "dft", "energy_above_hull_meV_per_atom": 86, "magnetic_order": "antiferromagnetic"}, "notes_on_the_results": {"notes": ["In the calculated order, Fe spins are opposed in all of the Fe–Fe pairs at 3.83 Å. In the calculated order, Gd spins are opposed in half of the Gd1–Gd1 pairs at 3.61 Å and in half of the Gd1–Gd2 pairs at 3.62 Å. An element's sites are numbered as they come in the structure. The real crystal's pattern can be another.", "It isn't an altermagnet, since a translation takes one spin's atoms to the other's, which makes the two spins' bands the same at every k-point. None of the orders that were searched is one.", "The remaining notes are on the crystal's structure and ground state.", "Started from a learned potential's guess instead, DFT relaxes the crystal into another form, with space group C2/m and 18.58 Å³ per atom, which is 8 meV per atom lower, and which the energy above the hull doesn't count.", "In its magnetic order, a distortion shifts atoms by up to 0.03 Å, which is averaged out in the structure that is given.", "The ground state's Fermi level lies about 0.4 eV below a gap of about 0.3 eV, with 2 holes between them for every 26 atoms."]}}